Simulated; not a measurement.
{"formula": "Ti3Sn", "space_group": "Cmcm", "property": "electric field gradients and quadrupole couplings", "method": {"name": "r²SCAN", "program": "dft", "known_error": "In our tests on 74 crystals, none a known magnet or with a U, 83 quadrupole couplings lay typically 10% from the measured ones, but small ones can be far off, and in four salts with nearly degenerate d orbitals Fe's Mössbauer splittings were mostly 1.6 to 3 times too large."}, "notes": ["The gradients are for atoms at rest. Vzz is the tensor's principal value of largest size. A coupling is the size of eQVzz/h, for the isotope's tabulated quadrupole moment Q (Stone, IAEA, INDC(NDS)-0833, 2021). A site's number counts its element's sites in the structure's order.", "Spin–orbit coupling is left out, which can move the gradients at and beside Sn. In our tests it moved some heavy elements' by next to nothing, and Bi's in Bi₂Se₃ by over half.", "The gradients are those of the magnetic state, whose order, uneven filling of the orbitals or slight distortion can give a site a gradient or an asymmetry that the structure's symmetry forbids. Where it makes a site's atoms differ, the largest is given. An NQR line leaves out the hyperfine field of that order, which would split it.", "The remaining notes are on the crystal's structure and ground state.", "r²SCAN can give a metal moments that are too large, or that the real one lacks, and can choose the wrong order."], "caution": "Some of these results are doubtful; see the notes after them.", "structure": {"cell": {"a": 6.152, "b": 9.91, "c": 4.728}, "sites": [["Ti", "4c", 0, 0.1392, 0.25], ["Ti", "8g", 0.2408, 0.4086, 0.25], ["Sn", "4c", 0, 0.6675, 0.25]], "relaxed_in": "r²SCAN", "starting_structure": "a calculated one from the Materials Project"}, "values": {"sites": {"Ti1": {"Vzz_1e21_V_per_m2": 1.47, "asymmetry": 0.52, "Vzz_axis": "along a (towards a neighbouring Sn)", "isotope": "49Ti", "quadrupole_coupling_size_MHz": 8.78, "highest_NQR_line_MHz": 1.83}, "Ti2": {"Vzz_1e21_V_per_m2": -3.13, "asymmetry": 0.84, "Vzz_axis": "at 26° to its shortest bond (to Ti)", "isotope": "49Ti", "quadrupole_coupling_size_MHz": 18.7, "highest_NQR_line_MHz": 3.7}, "Sn": {"Vzz_1e21_V_per_m2": 2.34, "asymmetry": 0.97}}}, "ground_state": {"method": "r²SCAN", "program": "dft", "energy_above_hull_meV_per_atom": 0, "magnetic_order": "antiferromagnetic"}, "notes_on_the_results": {"notes": ["At Sn, a coarser mesh of k-points may change the gradient by up to a quarter, or by 0.04 × 10²¹ V/m² where it is small.", "Where the asymmetry is near 1, Vzz's sign and axis say little.", "The remaining notes are on the crystal's structure and ground state.", "The crystal's relaxation began in space group P6_3/mmc with 8 atoms in the primitive cell, and didn't keep that symmetry.", "Against the structure on which the magnetic orders were first compared, the lowest one's relaxation strains the crystal by up to 4.4% and shifts atoms by up to 0.26 Å."]}, "run_times": {"this_property": ["r²SCAN single point with electric field gradients, 2 runs (16 atoms, spin-polarised): 89 s (640 k-points) and 1.8 min (320 k-points) on 16 vCPUs."]}}